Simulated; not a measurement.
{"material": "amorphous In₂O₃", "defect": "F in place of O", "method": "These results are calculated by density functional theory, in the hybrid HSE06 unless a key names another functional. The film is modelled by 6 periodic cells, with no surface, which were chosen from 8 for a low energy and a wide gap. First the learned potential PET-MAD-S 1.6 quenched them from the melt at about 60 K/ps, with springs to keep hot anions from pairing. r²SCAN then aged each by keeping whichever of over 100 local disturbances lowered it, and r²SCAN+rVV10 relaxed it to zero stress. Plain r²SCAN then relaxed its atoms once more. Each site is a random O atom of a cell. The film only relaxes about the defect, and isn't melted or annealed with it, so an impurity that was there during growth may be bonded otherwise. Our plane-wave PAW DFT code relaxed each charge at fixed volume and spin, first in r²SCAN (500 eV) from distorted starts and from the neighbouring charges' structures, and then in HSE06 (450 eV) from the best of those, at the k-point (¼, ¼, ¼), with Γ too for the band edges. Spin–orbit coupling and zero-point motion are left out. Charged cells have Kumagai and Oba's correction, and vertical levels that of Gake et al., both in our own code, with the film's dielectric constants from perturbation theory in r²SCAN, at Γ in one to three of its cells.", "known_error": "In our tests, mostly on vacancies, H and main-group guests in oxides and nitrides, a site's thermodynamic level in HSE06 moved by 0.05 eV in VASP at the same structures (root mean square), by 0.2 in a cell four times as large, and by 0.2 with 60% more starts, which moved a mean of six sites by 0.1. Most hardly moved, and a few by 1 eV or more. Those starts moved HSE06's vertical levels by 0.4 eV, and formation energies in both HSE06 and r²SCAN by 0.2, apart from two sites in Si₃N₄. Where we compared them, HSE06's gaps of such cells lay from about 1.5 eV under measured ones (SiO₂ and AlN) to about 1 over (Nb₂O₅), so whether a level near an edge is in a real film's gap isn't settled.", "check_against_measurements": "In HSE06, eleven vertical levels in amorphous oxides were 0.9 eV from measured absorption, photoemission and detrapping energies (root mean square), which misses our bar of 0.6, though an absorption also has the attraction that these leave out. The error in a change was 1.2 eV, against 2.1 for predicting none. HSE06's thermodynamic levels in two silicate glasses failed against redox potentials in melts: under 80% of pairs were in order, and changes were worse than predicting none. A melt compensates each charge and these cells don't, and the errors follow the defect's charge, by about 1 eV for each unit.", "definitions": "A level is the Fermi level at which two relaxed charges are equal in energy, whatever barrier lies between them. A vertical level keeps the atoms of its first charge, and has no attraction between electron and hole. Each method's edges are its own highest filled and lowest empty levels of the same cell with nothing added. They can be tail states, and they and the film's own traps can lie on the miscoordinated atoms that a fast quench leaves. U is the level at which a charge gains an electron less that at which it loses one. It is given only at sites where every carrier is on or beside the defect, so its mean needn't be the difference of the mean levels. A carrier counts as spread if under about half of it lies in a sphere of 15 atoms' volume. So small a cell can't hold a shallow, hydrogen-like state. A state with no unpaired electron is spin-restricted. Each method has its own state of each charge, which is the lowest that it found, except that one with a spread carrier has to be 0.7 eV lower to count, and one with a carrier trapped elsewhere 0.5 eV. Charges that weren't tried can be lower, as the film itself can trap further carriers. A bond is any contact within 0.45 Å of the covalent radii's sum that no third atom bridges at over 80°. Formation energies have the Fermi level at the method's own valence edge, and exchange atoms with F₂ molecules and O₂ molecules. They leave out what the glass itself gained, where undoing the defect shows a gain. An atom's spin or share is that in its Voronoi cell.", "charges_tried": ["+1", "0", "−1"], "site": "1 of 6", "place_angstrom": [3.22, 8.25, 8.75], "bonds_of_the_O_that_was_there_in_r2scan": "In at 2.07, In at 2.14, In at 2.15, In at 2.43 Å", "the_host_cells_atoms_by_number_of_bonds_in_r2scan": {"In": {"5": 13, "6": 28, "7": 1}, "O": {"3": 12, "4": 51}}, "structure_before_relaxing_made_from_the_r2scan_host": {"lattice_angstrom": [[11.032, 0.12, -0.12], [0.121, 11.403, -0.137], [-0.122, -0.139, 10.785]], "positions_angstrom": {"In1": [1.84, 6.7, 9.29], "In2": [9.65, 4.87, 6.31], "In3": [7.88, 2.33, 7.94], "In4": [6.54, 10.0, 7.52], "In5": [6.27, 4.1, 5.9], "In6": [9.14, 10.82, 5.7], "In7": [10.49, 5.0, 2.98], "In8": [1.48, 9.78, 8.03], "In9": [4.71, 3.44, 9.56], "In10": [9.07, 2.32, 4.21], "In11": [7.63, 8.54, 10.56], "In12": [1.3, 7.07, 5.53], "In13": [3.9, 9.38, 10.35], "In14": [7.4, 5.58, 8.67], "In15": [5.98, 8.79, 2.44], "In16": [9.4, 11.39, 9.0], "In17": [10.43, 6.89, 0.0], "In18": [6.09, 0.4, -0.04], "In19": [8.51, 10.86, 2.52], "In20": [4.2, 5.75, 4.13], "In21": [5.63, 0.68, 4.68], "In22": [3.38, 11.33, 2.55], "In23": [8.11, 2.72, 0.98], "In24": [0.84, 10.87, 4.02], "In25": [10.73, 3.53, 9.24], "In26": [0.56, 1.65, 6.93], "In27": [2.47, 4.25, 6.71], "In28": [9.64, 7.98, 3.02], "In29": [0.61, 9.61, 0.47], "In30": [5.18, 3.11, 2.17], "In31": [4.46, 6.92, 7.6], "In32": [0.08, 1.75, 1.26], "In33": [7.37, 5.61, 2.56], "In34": [3.83, 9.44, 5.34], "In35": [2.07, 2.82, 3.87], "In36": [2.38, 7.63, 2.38], "In37": [2.73, 0.99, 10.05], "In38": [7.23, 7.51, 5.22], "In39": [3.84, 1.33, 7.13], "In40": [9.63, 8.28, 7.76], "In41": [2.28, 4.39, 0.65], "In42": [5.04, 6.34, 0.45], "O43": [11.32, 8.32, 9.04], "O44": [1.25, 2.34, 10.48], "O45": [8.19, 3.18, 5.94], "O46": [7.68, 1.35, 9.94], "O47": [2.03, 0.44, 7.96], "O48": [2.35, 4.81, 4.66], "O49": [10.49, 6.82, 6.45], "O50": [4.59, 5.3, 6.25], "O51": [1.77, 9.74, 2.3], "O52": [2.76, 11.08, 4.61], "O53": [3.21, 3.07, 8.21], "O54": [5.43, 2.2, 6.05], "O55": [7.74, 0.29, 7.35], "O56": [4.25, 8.27, 1.21], "O57": [9.4, 1.28, 2.34], "O58": [3.17, 7.62, 4.33], "O59": [4.07, -0.02, 0.77], "O60": [2.27, 2.23, 5.83], "O61": [5.77, 9.8, 9.49], "O62": [5.76, 6.7, 9.25], "O63": [0.51, 6.91, 3.53], "O64": [2.31, 6.27, 7.27], "O65": [6.32, 3.76, 8.32], "O66": [4.71, 1.2, 9.24], "O67": [3.56, 5.47, -0.8], "O68": [9.75, 8.83, 0.98], "O69": [7.11, 10.25, 1.09], "O70": [8.75, 7.01, 9.4], "O71": [9.45, 6.16, 1.63], "O72": [8.15, 9.0, 6.35], "O73": [1.39, 7.55, 0.58], "O74": [6.29, 4.51, 0.84], "O75": [9.89, 3.36, 0.29], "O76": [3.86, 2.96, 0.55], "O77": [7.71, 0.51, 4.41], "O78": [5.44, 8.33, 6.4], "O79": [8.49, 3.82, 2.78], "O80": [10.48, 10.32, 7.35], "O81": [6.51, 1.6, 1.68], "O82": [0.45, 3.77, 7.38], "O83": [7.8, 9.0, 3.48], "O84": [1.85, 9.01, 6.16], "O85": [5.81, 4.33, 3.77], "O86": [10.61, 3.81, 4.65], "O87": [10.48, 0.92, 5.24], "O88": [7.49, 5.86, 6.55], "O89": [0.61, 5.17, 10.15], "O90": [10.02, 1.73, 8.23], "O91": [4.06, 1.83, 3.42], "O92": [5.01, 10.98, 6.34], "O93": [8.71, 6.36, 4.12], "O94": [8.34, 9.6, 8.96], "O95": [6.86, 7.3, 1.11], "O96": [2.03, 10.34, 10.03], "O97": [5.9, 6.99, 3.65], "O98": [10.11, 9.96, 3.85], "O99": [1.35, 1.07, 2.79], "O100": [1.04, 3.75, 2.24], "O101": [5.05, 10.3, 3.54], "O102": [3.52, 5.69, 2.01], "O103": [8.98, 4.29, 8.34], "O104": [10.66, 11.5, -0.05], "F105": [3.22, 8.25, 8.75]}}, "gap_in_hse06_ev": 2.2, "gap_in_r2scan_ev": 1.18, "levels": [{"charges": "+1/0", "above_valence_edge_in_hse06_ev": null, "below_conduction_edge_in_hse06_ev": null, "notes_on_hse06": ["Here there is no value, as a carrier is spread over the cell at charge 0."]}, {"charges": "0/−1", "above_valence_edge_in_hse06_ev": null, "below_conduction_edge_in_hse06_ev": null, "notes_on_hse06": ["Here there is no value, as a carrier is spread over the cell at charge 0 and −1."]}], "states_in_hse06": [{"charge": "+1", "unpaired_electrons": 0, "lowest_of_the_charges_tried_at_fermi_levels": "throughout the gap", "formation_energy_in_hse06_ev": -3.49, "formation_energy_in_r2scan_ev": -2.66, "correction_included_in_hse06_ev": 0.1, "bonds_of_the_added_F": "In at 2.13, In at 2.22, In at 2.22 Å", "unpaired_electrons_tried_in_either_method": [0], "starts": {"HSE06": 1, "r²SCAN": 6}, "largest_force_ev_per_angstrom": 0.007, "relaxed_positions_of_atoms_that_moved_over_0.15_angstrom": {"In8": [1.4, 9.91, 7.98], "In13": [3.97, 9.45, 10.46], "In24": [0.76, 10.94, 3.88], "In31": [4.55, 6.79, 7.54], "O52": [2.65, 10.97, 4.57], "O84": [2.07, 8.88, 6.39], "O96": [2.14, 10.27, 9.93], "F105": [3.4, 8.09, 8.93]}}, {"charge": "0", "unpaired_electrons": 1, "carriers": "some spread over the cell", "bonds_of_the_added_F": "In at 2.13, In at 2.22, In at 2.22 Å", "atoms_with_most_spin": [{"atom": "In12", "spin": 0.02, "from_the_added_atom_angstrom": 4.1, "bonds": "O at 2.11, O at 2.15, O at 2.17, O at 2.22, O at 2.26 Å"}], "unpaired_electrons_tried_in_either_method": [1], "starts": {"HSE06": 3, "r²SCAN": 10}, "largest_force_ev_per_angstrom": 0.006, "relaxed_positions_of_atoms_that_moved_over_0.15_angstrom": {"In8": [1.4, 9.91, 7.98], "In13": [3.97, 9.45, 10.46], "In24": [0.76, 10.94, 3.88], "In31": [4.55, 6.79, 7.54], "O52": [2.65, 10.97, 4.58], "O84": [2.06, 8.89, 6.39], "O96": [2.14, 10.27, 9.94], "F105": [3.4, 8.1, 8.92]}}, {"charge": "−1", "unpaired_electrons": 0, "carriers": "some spread over the cell", "bonds_of_the_added_F": "In at 2.13, In at 2.22, In at 2.23 Å", "unpaired_electrons_tried_in_either_method": [0, 2], "starts": {"HSE06": 1, "r²SCAN": 17}, "largest_force_ev_per_angstrom": 0.007, "relaxed_positions_of_atoms_that_moved_over_0.15_angstrom": {"In8": [1.4, 9.92, 7.98], "In13": [3.98, 9.45, 10.46], "In24": [0.76, 10.94, 3.88], "In31": [4.55, 6.79, 7.54], "O52": [2.65, 10.97, 4.58], "O84": [2.06, 8.89, 6.38], "O96": [2.14, 10.28, 9.94], "F105": [3.39, 8.12, 8.9]}}]}